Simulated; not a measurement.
{"formula": "MgNiO3", "space_group": "Pnma", "property": "surface energy and band edges", "of": {"face": "(0 1 0)", "terminations": ["O, with Ni at 0.48 Å beneath it as cut", "MgO, with O at 1.29 Å beneath it as cut"]}, "method": {"name": "r²SCAN+U (U = 2.4 eV on Ni) on a slab, with HSE06 for the band edges that are marked so", "program": "dft", "known_error": "In our tests on ten faces, ionisation energies were on average 0.4 eV off in HSE06 and 0.8 in r²SCAN, and up to 1.1 and 1.7 too low (MgO), and seven faces' affinities 0.3 and 0.4 eV off on average, and up to 0.9 and 1.2; the surface energy is untested. No slab in those tests had a U."}, "notes": ["The slab has no spin, so any moment that Ni would take up at the face is left out.", "The band edges are the crystal's own, and leave out the face's states in the gap, which either side may hold.", "The cut breaks 24.2 Mg–O (2.06 to 2.56 Å) and 8.1 Ni–O (1.90 Å) bonds per nm², for the two new faces together.", "The slab's two sides differ, so its energy and stress are their means, and any pair of numbers is in the order of the terminations.", "With a U, the d or f electrons at a face may have several states, and no other was sought.", "The slab is bare and stoichiometric. A learned potential (PET-OMat) chose its cut and starting positions, from which r²SCAN+U relaxed it, with its middle held. A reconstruction may have been missed.", "The remaining notes are on the crystal's structure and ground state.", "In a compound of low-spin Fe, Co or Ni without moments, the gap in r²SCAN+U can be too wide as well as too narrow."], "caution": "Some of these results are doubtful; see the notes after them.", "structure": {"cell": {"a": 5.105, "b": 7.073, "c": 4.861}, "sites": [["Mg", "4c", 0.0731, 0.25, 0.4749], ["Ni", "4a", 0, 0, 0], ["O", "4c", 0.4451, 0.25, 0.6305], ["O", "8d", 0.1981, 0.5681, 0.6912]], "relaxed_in": "r²SCAN+U (U = 2.4 eV on Ni)", "starting_structure": "a guess, made by putting other elements into a known structure and scaling its cell", "slab": {"atoms": 60, "thickness_A": 21.2, "surface_cell": {"a": 4.86, "b": 5.1, "gamma": 90.0}}}, "values": {"mean_surface_energy_J_per_m2": 1.46, "ionisation_energy_eV": [7.53, 5.82], "electron_affinity_eV": [7.15, 5.44], "ionisation_energy_hse06_eV": [8.55, 6.34], "electron_affinity_hse06_eV": [7.44, 5.23], "filled_surface_states_above_valence_top_eV": 0.3, "mean_tensile_surface_stress_averaged_over_directions_N_per_m": 0.4, "outer_atoms_move_out_from_slab_middle_A": [{"O": -0.13}, {"Mg": -0.29, "O": 0.03}]}, "ground_state": {"method": "r²SCAN+U", "program": "dft", "energy_above_hull_meV_per_atom": 172, "magnetic_order": "none"}, "notes_on_the_results": {"notes": ["The band edges in HSE06 rest on its gap for the crystal, of 1.11 eV. If this gap lies between the filled and the empty d levels of Ni, HSE06 may overstate it, since in pyrite it sets such levels over 1 eV farther apart than GW does (Zhang and Jiang, 2021, Front. Chem. 9, 747972).", "The remaining notes are on the crystal's structure and ground state.", "Another structure of this formula, one built by analogy with a form of MgMnO₃, in space group R-3, lies 94 meV per atom below the crystal."]}, "run_times": {"this_property": ["The learned potential PET-OMat, first guess at the structure, which DFT may not use (20 atoms): 9 s on 4 vCPUs (Intel Xeon).", "The learned potential PET-OMat, screening and relaxations of candidate slabs, 4 runs: from 1.8 min (at most 128 atoms, 1 face) to 14 min (at most 128 atoms, 13 faces) on 16 vCPUs (AMD EPYC), summing to 26 min.", "r²SCAN+U single point, 18 runs: from 13 s (40 atoms, 20 k-points, cell with vacuum) to 4.8 min (100 atoms, 88 k-points, cell with vacuum) on 16 vCPUs (AMD EPYC), summing to 25 min.", "r²SCAN+U single point, 3 runs (20 atoms): from 15 s to 16 s (both of those: 168 k-points) on 4 vCPUs (AMD EPYC), summing to 47 s.", "r²SCAN+U relaxation in a fixed cell, 8 runs (cell with vacuum): from 33 s (40 atoms, 25 k-points, 6 steps) to 9.6 min (100 atoms, 48 k-points, 9 steps) on 16 vCPUs (AMD EPYC), summing to 21 min.", "HSE06 single point with band energies (20 atoms, 96 k-points, bands at 6 k-points): 35 s on 16 vCPUs (AMD EPYC).", "r²SCAN+U single point with band energies (20 atoms, 96 k-points, bands at 1 k-point): 11 s on 4 vCPUs (AMD EPYC).", "r²SCAN+U single point with band energies, 2 runs (cell with vacuum): 98 s (80 atoms, 24 k-points, bands at 22 k-points) and 2.2 min (60 atoms, 132 k-points, bands at 28 k-points) on 16 vCPUs (AMD EPYC).", "HSE06 single point, 3 runs (cell with vacuum): from 1.8 min (40 atoms, 20 k-points) to 2.9 min (60 atoms, 12 k-points) on 16 vCPUs (AMD EPYC), summing to 7.0 min.", "Together these used 23 vCPU-hours.", "These runs were for 4 cuts of its faces together."]}}